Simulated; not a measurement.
{"formula": "Ca2GaTaO6", "space_group": "P2_1/c", "property": "spin–orbit splittings at the band edges", "method": {"name": "r²SCAN with spin–orbit coupling", "program": "dft", "known_error": "In our tests on 11 semiconductors with no atom heavier than tellurium, r²SCAN's split-off energies were typically 5% under the measured ones (in Carrier and Wei, arXiv:cond-mat/0403409), while its gaps are usually too narrow, and its spin splittings have had only one test against measurement (Sakano et al., arXiv:1205.3005)."}, "notes": ["The bands, and so the gap, were made self-consistent with spin–orbit coupling, with no atom moved.", "The crystal has an inversion, which with time reversal keeps every level twofold, so no band's spins are split.", "Coordinates of k are in the reciprocal axes of the conventional cell.", "The remaining notes are on the crystal's structure and ground state.", "In a wide-gap oxide of Ti, V, Nb, Ta, Mo or W, the gap in r²SCAN is typically 0 to 15% below the measured edge of absorption, by our tests."], "values": {"r²SCAN_gap_without_the_coupling_eV": 4.95, "r²SCAN_gap_with_the_coupling_eV": 4.88, "valence_top_at": "near k = (0.29, 0.27, −0.33)", "conduction_bottom_at": "Γ", "valence_spin_splitting_meV": 0, "valence_spin_splitting_coefficient_α_eV_Å": 0, "conduction_spin_splitting_meV": 0, "conduction_spin_splitting_coefficient_α_eV_Å": 0}, "structure": {"cell": {"a": 5.404, "b": 5.514, "c": 9.388, "beta": 124.96}, "sites": [["Ca", "4e", 0.2383, 0.045, 0.7486], ["Ga", "2a", 0, 0, 0], ["Ta", "2d", 0.5, 0, 0.5], ["O", "4e", 0.1639, 0.2073, 0.4573], ["O", "4e", 0.2494, 0.7086, 0.4555], ["O", "4e", 0.3332, 0.023, 0.2498]], "relaxed_in": "r²SCAN", "starting_structure": "a guess, made by putting other elements into a known structure and scaling its cell"}, "ground_state": {"method": "r²SCAN", "program": "dft", "energy_above_hull_meV_per_atom": 0, "magnetic_order": "none"}, "notes_on_the_results": {"notes": ["Without the coupling, the conduction edge at Γ has three levels within 187 meV. With it, the second pair of levels there lies 132 meV higher than the first, and the third 215 meV higher. The closest fit to one threefold level has a split-off energy of 94 meV. That doesn't count as a value, since without the coupling another level lies only 118 meV beyond them, and may be among those pairs.", "Without the coupling, the valence edge isn't a threefold level that lies clear of the other bands, so it gets no split-off energy."]}, "run_times": {"this_property": ["r²SCAN+SOC single point with band energies (20 atoms, 36 k-points, with a search for the band edges over many further k-points): 16 s on 16 vCPUs (AMD EPYC)."]}}